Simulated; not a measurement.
{"formula": "EuBr2", "space_group": "P4/n", "property": "effective masses", "method": {"name": "r²SCAN+rVV10 without spin–orbit coupling or phonons, as the bare bands' conductivity masses, averaged over each edge's carriers at 300 K", "program": "The DFT code and BoltzTraP2 26.3.1", "known_error": "We have no test on magnets or on bands as narrow as its holes', whose masses depend strongly on the functional, and whose real carriers often hop as small polarons."}, "notes": ["A carrier's mass is the harmonic mean over directions.", "The distance to the next band is the least at one k-point, among the states within 0.1 eV of the edge.", "A density-of-states mass is that of one band with both spins which would hold as many carriers.", "Spin–orbit coupling on its heavy atoms can change the masses markedly.", "The moments are held in their order, which a real crystal may have lost at 300 K. Another order, even of nearly the same energy, can halve or double a heavy mass.", "Values are capped at 50 mₑ. A heavier mass is only rough, and the interpolation's noise can make it far too light.", "r²SCAN+rVV10 puts europium's filled 4f states too high, so the holes here may be theirs where a real crystal's aren't.", "The remaining notes are on the crystal's structure and ground state.", "r²SCAN can make the volume of a compound of divalent Eu 5% too small.", "Going by its formulas, the lowest mixture of competing phases holds more trivalent Eu than the crystal does. r²SCAN binds that ion too weakly, and so puts the crystal too low against that mixture, by up to about 40 meV per atom.", "r²SCAN puts europium's filled 4f states too high, so the real gap may be much wider than r²SCAN's.", "r²SCAN+rVV10 can choose the wrong magnetic order, or give one to a crystal that really has none."], "caution": "Some of these results are doubtful; see the notes after them.", "values": {"electron_mass_mₑ": 0.83, "electron_masses_by_direction_mₑ": {"in the ab plane": 0.86, "along c": 0.77}, "electron_density_of_states_mass_mₑ": 0.5, "effective_density_of_conduction_states_at_300_K_per_cm3": 9e+18, "conduction_bottom_at": "Z", "distance_to_the_next_conduction_band_of_its_spin_eV": 0.17, "distance_to_the_conduction_bottom_of_the_other_spin_eV": 0.51, "hole_mass_mₑ": "over 50", "hole_masses_by_direction_mₑ": {"in the ab plane": "over 50", "along c": "over 50"}, "hole_density_of_states_mass_mₑ": 36, "effective_density_of_valence_states_at_300_K_per_cm3": 5.5e+21, "valence_top_at": "Γ", "distance_to_the_next_valence_band_of_its_spin_eV": 0.0, "distance_to_the_valence_top_of_the_other_spin_eV": "over 3"}, "structure": {"origin_choice": 2, "cell": {"a": 11.449, "c": 6.991}, "sites": [["Eu", "2c", 0.25, 0.25, 0.1365], ["Eu", "8g", 0.0896, 0.5993, 0.2494], ["Br", "2a", 0.25, 0.75, 0], ["Br", "2b", 0.25, 0.75, 0.5], ["Br", "8g", 0.0392, 0.3415, 0.3723], ["Br", "8g", 0.0417, 0.1618, 0.8896]], "relaxed_in": "r²SCAN+rVV10", "starting_structure": "a calculated one from the Materials Project"}, "ground_state": {"method": "r²SCAN+rVV10", "program": "dft", "energy_above_hull_meV_per_atom": 0, "magnetic_order": "ferromagnetic"}, "notes_on_the_results": {"notes": ["The valence band comes within 0.02 eV of its top at Z too.", "Holes, whose edge lies at Γ: 740 mₑ in the ab plane and 1200 along c, with a harmonic mean of 840. Their band comes within 0.02 eV of that edge at Z, where the gap counts as direct. Their density-of-states mass, that of one band with both spins which would hold as many carriers as all their valleys do, is 36.2 mₑ. At the edge's own wavevector, the next band of its spin lies 0.01 eV lower. Among the states within 0.1 eV of the edge, that vertical distance falls to zero. The other spin's edge lies about 3.27 eV lower.", "The gap of these bands, 1.22 eV, is well under HSE06's, 3.33, so their edges may be other states than the real ones, or have other shapes.", "The interpolation failed our checks on a uniform k-mesh of 54 points, so these masses are from one of 160, with any finer points near the band edges."]}, "run_times": {"this_property": ["r²SCAN+rVV10 single point with band energies, 17 runs (30 atoms, 72 k-points, spin-polarised): from 49 s (bands at 12 k-points) to 4.4 min (bands at 160 k-points) on 16 vCPUs (AMD EPYC), summing to 52 min.", "BoltzTraP2, band interpolation and Boltzmann transport, 2 runs (30 atoms, 73 bands): 22 s (214 irreducible k-points) and 49 s (586 irreducible k-points) on 4 vCPUs (AMD EPYC).", "Together these used 14 vCPU-hours."]}}